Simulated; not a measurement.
{"material": "amorphous Ge₂₃Te₇₇", "nominal_atomic_percent": {"Ge": 23.0, "Te": 77.0}, "how_its_cells_were_made": "A learned potential (a NEP) cooled 6 melts of about 100 atoms (starting temperature 1200 K) at 0.7 K/ps, under 0.3 GPa, and another, PET-MAD, annealed them. VASP, in r²SCAN+rVV10 without spin, then relaxed each glass's atoms and volume at 0 K. The melts were cooled under a load, which was chosen to bring six trial glasses near their measured densities. So fast a quench leaves more disorder than a real glass has, and the composition may really crystallise or unmix.", "cell": "Number 2 of 6. One cell's values scatter about the glass's.", "atoms_in_the_cell": {"Ge": 23, "Te": 77}, "structure": {"method": "A learned potential's quench, last relaxed in r²SCAN+rVV10 by our DFT code.", "cubic_cell_side_angstrom": 15.22, "positions_angstrom": {"Ge": [[6.18, 10.9, 8.67], [13.36, 10.11, 6.41], [9.63, 8.86, 6.02], [2.16, 5.92, 1.61], [11.55, 5.3, 0.49], [0.49, 1.41, 1.31], [12.75, 13.07, 1.8], [2.27, 11.11, 8.8], [3.71, 13.91, 6.25], [14.31, 3.86, 11.37], [0.11, 6.35, 7.56], [2.46, 8.2, 12.2], [5.68, 13.16, 9.58], [8.33, 4.44, 5.54], [3.82, 5.85, 15.03], [5.28, 12.97, 2.05], [10.74, 14.67, 13.52], [10.72, 3.21, 12.1], [12.45, 6.67, 5.83], [13.01, 11.19, 13.72], [5.26, 8.84, 2.29], [1.52, 13.13, 2.09], [9.08, 12.81, 0.6]], "Te": [[0.14, 6.92, 0.15], [4.47, 15.04, 0.69], [10.08, 10.2, 8.21], [3.36, 11.38, 2.79], [13.8, 4.34, 14.64], [11.29, 7.92, 0.24], [9.68, 6.33, 6.82], [15.06, 2.19, 9.15], [13.69, 7.8, 2.27], [9.19, 0.15, 0.51], [5.94, 4.97, 4.51], [14.75, 11.43, 2.11], [13.27, 14.0, 14.67], [10.51, 7.51, 11.44], [8.93, 1.43, 11.25], [8.76, 0.61, 7.22], [7.91, 7.66, 9.86], [2.75, 1.88, 12.78], [10.04, 11.9, 13.6], [12.83, 8.21, 8.13], [11.94, 4.66, 10.32], [3.29, 7.38, 3.42], [2.23, 13.8, 14.88], [10.6, 11.71, 2.44], [2.54, 5.64, 12.79], [11.76, 9.22, 4.43], [7.45, 9.83, 5.06], [1.44, 13.68, 7.95], [7.96, 6.45, 14.23], [7.0, 2.01, 13.18], [5.49, 5.3, 8.42], [8.14, 3.21, 7.88], [8.49, 9.48, 11.89], [11.5, 0.91, 7.1], [12.48, 14.9, 3.67], [2.45, 2.69, 8.2], [12.63, 12.49, 7.08], [0.48, 11.28, 12.54], [15.2, 7.38, 4.76], [14.74, 13.8, 5.77], [5.07, 3.59, 0.27], [12.46, 1.91, 13.55], [7.17, 5.09, 1.33], [12.04, 0.63, 9.8], [11.53, 5.32, 3.19], [5.0, 2.68, 11.33], [13.31, 2.06, 2.55], [4.94, 2.4, 5.13], [0.15, 8.53, 11.0], [5.37, 15.17, 7.97], [13.54, 4.35, 7.07], [5.1, 11.74, 12.84], [4.25, 11.24, 6.85], [2.47, 10.01, 14.1], [8.2, 12.07, 7.34], [5.26, 8.01, 14.9], [12.9, 11.57, 10.99], [0.04, 3.66, 4.68], [7.16, 13.42, 11.72], [0.61, 5.75, 10.16], [1.46, 0.09, 3.5], [3.34, 12.81, 10.84], [1.54, 0.43, 10.75], [6.73, 13.84, 4.07], [2.17, 4.74, 6.36], [7.49, 7.61, 3.22], [12.85, 8.13, 13.15], [4.35, 8.98, 10.5], [0.62, 9.95, 5.65], [6.86, 11.42, 0.63], [9.94, 3.15, 3.91], [6.34, 5.55, 11.01], [3.61, 7.47, 8.32], [2.07, 3.41, 2.5], [6.73, 1.22, 3.31], [9.54, 4.06, 14.35], [10.89, 13.41, 10.51]]}}, "density": {"method": "The volume that VASP's r²SCAN+rVV10 gave after the learned potential's quench.", "known_error": "It was about 4% under the measured density in 32 chalcogenide glasses and films.", "g_per_cm3": 5.41}, "thermal_conductivity": {"method": "Calculated by the harmonic theory of Allen and Feldman, in r²SCAN+rVV10 without spin, by our plane-wave PAW DFT code. That relaxed the cell's atoms again at its volume, to 0.003 eV/Å, and found its force constants by perturbation theory, at 300 eV and Γ. They were interpolated to 4×4×4 wavevectors, with the long-ranged forces of the Born charges. A mode's diffusivity sums its couplings to the others by the heat flux, and we gave that sum's delta function a Gaussian's standard deviation of 0.27 meV, which is four spacings of the lower half of the modes. The modes have Bose–Einstein statistics, and the structure is frozen at every temperature. Anharmonicity, the long free paths of sound waves, any electrons' heat and a film's interfaces are left out.", "known_error": "It usually reads low, and it failed its check on changes. For about 35 chalcogenide glasses and films at room temperature, it gave a median of about 0.75 of the measured value, and 0.6 to 1.15 for eight in ten. Most bulk selenides read about 0.7, as did Ge₂Sb₂Te₅, the best-measured film, while one laboratory's films and two Te-rich glasses mostly read high. It followed the changes among bulk Ge–Ga–Se glasses, but among like tellurides it did worse than assuming none. Other temperatures are unchecked, and many such glasses soften or crystallise below 600 K.", "at_300_k_w_per_m_k": 0.132, "along_x_y_and_z_at_300_k_w_per_m_k": [0.146, 0.135, 0.116], "by_temperature_w_per_m_k": {"100 K": 0.125, "150 K": 0.129, "200 K": 0.131, "250 K": 0.132, "300 K": 0.132, "400 K": 0.133, "500 K": 0.133, "600 K": 0.133}}, "dielectric_response": {"method": "Perturbation theory in r²SCAN+rVV10 by our DFT code, on one shifted k-point, with the ions' part from the harmonic modes at Γ. One soft mode can dominate that part in a cell.", "known_error": "These weren't checked against measurements, and defect levels in a quenched cell's gap can inflate them. In 99 chalcogenide cells the electronic constant was a median 6% above that of a method in VASP, and the static one 9%. In this cell, the program warned that the k-points may be too few for this response.", "electronic_dielectric_constant": 18.9, "static_dielectric_constant": 38.0, "mean_born_charges_e": {"Ge": 2.16, "Te": -0.64}}, "run_times": ["r²SCAN+rVV10 relaxation, perturbation theory with a field and Allen–Feldman sums in our DFT code (100 atoms): 3,739 s on 16 vCPUs (AMD EPYC)."]}